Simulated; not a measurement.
{"formula": "Sr14Fe14O39", "space_group": "P1", "property": "effective masses", "method": {"name": "r²SCAN+U without spin–orbit coupling or phonons, as the bare bands' conductivity masses, averaged over each edge's carriers at 300 K", "program": "The DFT code and BoltzTraP2 26.3.1"}, "notes": ["A carrier's mass is the harmonic mean over directions.", "The distance to the next band is the least at one k-point, among the states within 0.1 eV of the edge.", "The moments are held in their order, which a real crystal may have lost at 300 K. Another order, even of nearly the same energy, can halve or double a heavy mass.", "The calculated cell is nearly 28 copies of a smaller one. That folds the bands, so the next band can be the same one, brought from another wavevector.", "These masses can depend strongly on the U, and with the same U two codes differed by a quarter in one of our tests. Real carriers in such a crystal may hop as small polarons, which are left out.", "The remaining notes are on the crystal's structure and ground state.", "In our tests on oxides, the gap in r²SCAN with a U missed measured ones by 0.5 eV on average, and was about as often too wide as too narrow.", "r²SCAN+U can choose the wrong magnetic order, or give one to a crystal that really has none."], "caution": "Some of these results are doubtful; see the notes after them.", "structure": {"cell": {"a": 5.491, "b": 12.242, "c": 13.429, "alpha": 68.71, "beta": 90.4, "gamma": 77.2}, "sites": [["Sr", "1a", 0, 0, 0], ["Sr", "1a", 0.0091, 0.0119, 0.4952], ["Sr", "1a", 0.1455, 0.7279, 0.9184], ["Sr", "1a", 0.1544, 0.7141, 0.4182], ["Sr", "1a", 0.2867, 0.4343, 0.348], ["Sr", "1a", 0.2896, 0.4326, 0.8412], ["Sr", "1a", 0.418, 0.1529, 0.2799], ["Sr", "1a", 0.4294, 0.1493, 0.7761], ["Sr", "1a", 0.5656, 0.8612, 0.2003], ["Sr", "1a", 0.5742, 0.8639, 0.7045], ["Sr", "1a", 0.7075, 0.5787, 0.1371], ["Sr", "1a", 0.7185, 0.5753, 0.6301], ["Sr", "1a", 0.8593, 0.2993, 0.5537], ["Sr", "1a", 0.8475, 0.2844, 0.0662], ["Fe", "1a", 0.0079, 0.9972, 0.7388], ["Fe", "1a", 0.0118, 0.0113, 0.237], ["Fe", "1a", 0.1401, 0.7182, 0.6675], ["Fe", "1a", 0.138, 0.7186, 0.1684], ["Fe", "1a", 0.2896, 0.4362, 0.5949], ["Fe", "1a", 0.3031, 0.427, 0.1019], ["Fe", "1a", 0.422, 0.1481, 0.0254], ["Fe", "1a", 0.4372, 0.1533, 0.5266], ["Fe", "1a", 0.5595, 0.8577, 0.4619], ["Fe", "1a", 0.5764, 0.8663, 0.9556], ["Fe", "1a", 0.6904, 0.5837, 0.877], ["Fe", "1a", 0.7188, 0.5781, 0.3808], ["Fe", "1a", 0.8529, 0.3003, 0.8177], ["Fe", "1a", 0.855, 0.2915, 0.3145], ["O", "1a", 0.0573, 0.8684, 0.2156], ["O", "1a", 0.0636, 0.3624, 0.1894], ["O", "1a", 0.0588, 0.8605, 0.701], ["O", "1a", 0.0505, 0.346, 0.7097], ["O", "1a", 0.1322, 0.2025, 0.9075], ["O", "1a", 0.1572, 0.2211, 0.4155], ["O", "1a", 0.1857, 0.5716, 0.1182], ["O", "1a", 0.2007, 0.5672, 0.638], ["O", "1a", 0.207, 0.0806, 0.6397], ["O", "1a", 0.2058, 0.0875, 0.1313], ["O", "1a", 0.2858, 0.9392, 0.8427], ["O", "1a", 0.2874, 0.9387, 0.351], ["O", "1a", 0.3303, 0.31, 0.041], ["O", "1a", 0.3683, 0.779, 0.5674], ["O", "1a", 0.3447, 0.7894, 0.0642], ["O", "1a", 0.3587, 0.299, 0.5627], ["O", "1a", 0.4093, 0.6425, 0.7785], ["O", "1a", 0.424, 0.6487, 0.2685], ["O", "1a", 0.5127, 0.5085, 0.9936], ["O", "1a", 0.5083, 0.5161, 0.4901], ["O", "1a", 0.5014, 0.0021, 0.9959], ["O", "1a", 0.5221, -0.0009, 0.4927], ["O", "1a", 0.5726, 0.354, 0.2084], ["O", "1a", 0.5731, 0.36, 0.7129], ["O", "1a", 0.6576, 0.2185, 0.4256], ["O", "1a", 0.6553, 0.7404, 0.4034], ["O", "1a", 0.656, 0.215, 0.9148], ["O", "1a", 0.6663, 0.7142, 0.9218], ["O", "1a", 0.706, 0.0731, 0.1486], ["O", "1a", 0.7258, 0.0888, 0.6461], ["O", "1a", 0.7911, 0.4373, 0.345], ["O", "1a", 0.8036, 0.9479, 0.8493], ["O", "1a", 0.8218, 0.432, 0.869], ["O", "1a", 0.8649, 0.7968, 0.5452], ["O", "1a", 0.8604, 0.7903, 0.0672], ["O", "1a", 0.9152, 0.1309, 0.2889], ["O", "1a", 0.9435, 0.6479, 0.2729], ["O", "1a", 0.9115, 0.646, 0.7801], ["O", "1a", 1.0071, 0.5084, 0.4918]], "relaxed_in": "r²SCAN+U (U = 2.5 eV on Fe)", "starting_structure": "a calculated one from the Materials Project"}, "values": {"electron_mass_mₑ": 5.1, "electron_masses_by_direction_mₑ": {"at 23° from [11−1]": 3.2, "at 27° from [1−11]": 5.6, "at 3° from [011]": 10}, "electron_density_of_states_mass_mₑ": 3.5, "effective_density_of_conduction_states_at_300_K_per_cm3": 1.6e+20, "distance_to_the_next_conduction_band_of_its_spin_eV": 0.15, "hole_mass_mₑ": 5.2, "hole_masses_by_direction_mₑ": {"at 7° from b": 2.5, "at 7° from the normal to the bc plane": 6.3, "at 5° from the normal to the ab plane": 40}, "hole_density_of_states_mass_mₑ": 3.8, "effective_density_of_valence_states_at_300_K_per_cm3": 1.9e+20, "distance_to_the_next_valence_band_of_its_spin_eV": 0.22}, "ground_state": {"method": "r²SCAN+U", "program": "dft", "energy_above_hull_meV_per_atom": 18, "magnetic_order": "antiferromagnetic"}, "notes_on_the_results": {"notes": ["The gap of these bands, 0.18 eV, is well under HSE06's, 0.78, but HSE06 can overstate the gaps of such compounds, so either may be the nearer.", "The real crystal may be a metal, without these band edges."], "on_the_method": {"known_error": "We have no test on magnets or on bands as narrow as its electrons' and holes', whose masses depend strongly on the functional and the U, and whose real carriers often hop as small polarons."}}, "run_times": {"this_property": ["r²SCAN+U single point with band energies, 10 runs (134 atoms, 36 k-points, spin-polarised): from 9.3 min (bands at 19 k-points) to 89 min (bands at 108 k-points) on 16 vCPUs, summing to 5.1 h.", "BoltzTraP2, band interpolation and Boltzmann transport (134 atoms, 18 bands, 218 irreducible k-points): 4 s on 4 vCPUs (AMD EPYC).", "Together these used 81 vCPU-hours."]}}